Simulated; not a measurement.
{"formula": "InGaO3", "space_group": "P6_3/mmc", "property": "relaxed structure and ground state", "method": {"name": "r²SCAN", "program": "ABINIT 10.8.3", "in_general": "The crystal is relaxed with density functional theory in ABINIT, a plane-wave PAW code, using r²SCAN, a meta-GGA functional, with spin. DFT starts from a learned potential's guess (PET-MAD or PET-OMat) where that lies near the starting structure, and from the starting structure too where the guess goes far. A few collinear magnetic orders are tried wherever a moment survives, and the relaxation keeps the starting symmetry unless such an order lowers it. All this is at 0 K, for perfectly ordered crystals, without zero-point energy, spin–orbit coupling, a Hubbard U or long-range dispersion forces. ABINIT's PAW files are the JTH set, which was made with PBE.", "caveats": ["With this program's PAW files, the formation energies of some oxides, nitrides and fluorides lay 0.04 to 0.07 eV per atom from another program's in tests."]}, "values": {"volume_Å3_per_atom": 11.51, "density_g_per_cm3": 6.71, "formation_energy_eV_per_atom": -1.958, "band_gap_eV": 2.21, "least_direct_gap_eV": 2.45, "magnetic_order": "none"}, "structure": {"cell": {"a": 3.321, "c": 12.047}, "sites": [["In", "2a", 0, 0, 0], ["Ga", "2c", "1/3", "2/3", 0.25], ["O", "2b", 0, 0, 0.25], ["O", "4f", "1/3", "2/3", 0.0873]], "relaxed_in": "r²SCAN", "starting_structure": "a measured one from the Crystallography Open Database", "before_relaxation": {"space_group": "P6_3/mmc", "cell": {"a": 3.31, "c": 12.039}, "sites": [["In", "2a", 0, 0, 0], ["Ga", "2c", "1/3", "2/3", 0.25], ["O", "2b", 0, 0, 0.25], ["O", "4f", "1/3", "2/3", 0.0861]]}}, "measured": ["Measured at an unlisted temperature: a = 3.310 Å and c = 12.039 Å (Shannon and Prewitt, Journal of Inorganic and Nuclear Chemistry 30, 1389, 1968; COD 4031807). The relaxed volume is 0.7% larger. In the measured cell, the relaxed fractional coordinates put every atom within 0.02 Å of its measured place."], "notes_on_the_results": {"notes": ["Relaxed InGaO₃: space group P6_3/mmc, 10 atoms in the primitive cell, 11.51 Å³ per atom, 6.71 g/cm³", "Neighbours: In has 6 O at 2.19 Å [InO₆ octahedron, angles 81 to 99°]. Ga has 5 O (3 at 1.92 and 2 at 1.96 Å) [GaO₅ trigonal bipyramid]. O1 has 3 Ga at 1.92 Å. O2 has 1 Ga at 1.96 Å and 3 In at 2.19 Å. The shortest In–In distance is 3.32 Å, Ga–Ga 3.32 Å and In–Ga 3.57 Å.", "Formation energy: −1.958 eV per atom, from fcc In (space group Fm-3m), α-Ga (space group Cmce) and O₂ molecules.", "Magnetism: no moments survive from a start with parallel spins.", "Band gap (r²SCAN): 2.21 eV, indirect, from a point near k = (0.25, 0, 0) to Γ. The least direct gap is 2.45 eV, at Γ. Here k is in the reciprocal axes of the conventional cell."]}, "run_times": {"this_calculation": ["ABINIT, r²SCAN single point, 2 runs (10 atoms): 79 s (72 k-points, spin-polarised, light settings) and 2.0 min (243 k-points) on 16 vCPUs.", "The learned potential PET-OMat, finite-difference Hessian to precondition DFT's relaxation (10 atoms): 9 s on 4 vCPUs (Intel Xeon).", "ABINIT, r²SCAN relaxation (10 atoms, 72 k-points, 2 steps): 99 s on 16 vCPUs (Intel Xeon).", "ABINIT, r²SCAN single point with band energies (10 atoms, 98 k-points, bands at 89 k-points): 92 s on 16 vCPUs (Intel Xeon).", "Together these used 1.8 vCPU-hours."]}}